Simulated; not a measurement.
{"formula": "BaMgCuGe2", "space_group": "I-4m2", "property": "plasma frequency and Fermi velocity", "method": {"name": "r²SCAN", "program": "The DFT code and BoltzTraP2 26.3.1", "known_error": "In our tests on 28 metals, its plasma frequencies missed the measured ones by 13% in the median and were mostly too high, most of all in the magnets Fe and FeSn, at 1.7 and 2.6 times the measured."}, "notes": ["BoltzTraP2 interpolated the bands from 180 irreducible k-points. The sums over the Fermi surface are at 300 K, without spin–orbit coupling. The plasma frequency is Drude's, unscreened. All electrons are taken to have one mean free path λ, which isn't calculated. Correlations that make electrons heavier are left out."], "values": {"plasma_frequency_eV": 4.02, "rms_fermi_velocity_1e5_m_per_s": 6.98, "resistivity_times_mean_free_path_1e-16_ohm_m2": 21.7, "lowest_plasma_frequency_eV": 3.62, "highest_plasma_frequency_eV": 4.2, "resistivity_times_mean_free_path_along_best_axis_1e-16_ohm_m2": 20.6, "resistivity_times_mean_free_path_along_worst_axis_1e-16_ohm_m2": 24.2}, "structure": {"cell": {"a": 4.493, "c": 10.978}, "sites": [["Ba", "2a", 0, 0, 0], ["Mg", "2c", 0, 0.5, 0.25], ["Cu", "2d", 0, 0.5, 0.75], ["Ge", "4e", 0, 0, 0.3816]], "relaxed_in": "r²SCAN", "starting_structure": "a calculated one from the Alexandria database"}, "ground_state": {"method": "r²SCAN", "program": "dft", "energy_above_hull_meV_per_atom": 55, "magnetic_order": "none"}, "notes_on_the_results": {"notes": ["The plasma frequency is 4.20 eV in the ab plane and 3.62 along c, with a root mean square of 4.02. On their own k-mesh, these sums have 0.28 states per eV and atom at the Fermi level.", "The resistivity times λ is 20.6 × 10⁻¹⁶ Ω m² in the ab plane and 24.2 along c, with a harmonic mean of 21.7."]}, "run_times": {"this_property": ["r²SCAN single point with band energies, 3 runs (5 atoms, 400 k-points): from 17 s (bands at 89 k-points) to 42 s (bands at 320 k-points) on 4 vCPUs (AMD EPYC), summing to 84 s.", "BoltzTraP2, band interpolation and Boltzmann transport, 2 runs (5 atoms, 3 bands): 5 s (89 irreducible k-points) and 9 s (180 irreducible k-points) on 4 vCPUs (AMD EPYC).", "Together these used 6.5 vCPU-minutes."]}}